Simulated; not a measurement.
{"conductor": "Os (hcp)", "boundary": "(11-23)[1-100] symmetric tilt boundary", "disorientation_deg": 87, "series": ["The resistance of grain boundaries in Os (hcp): symmetric tilt about [1-100]", "The resistance of grain boundaries in Os (hcp): twins by 180° about the boundary's normal", "The resistance of the (11-23)[1-100] symmetric tilt boundary in hcp conductors"], "method": "Landauer transmission at zero bias between two semi-infinite perfect crystals, from plane-wave PAW DFT in our DFT code, in r²SCAN, PBEsol, LAK (the meta-GGA of Lebeda, Aschebrock and Kümmel) and PBEsol+SOC (with spin–orbit coupling), all on one structure. The junction's potential comes from a slab of 96 atoms, with about 15 Å or more of each crystal, k-points that span 38 Å or more, a Gaussian smearing of 0.1 eV and no search for lower electronic states. Each crystal's potential comes from a bulk run of its own. The plane waves fade out smoothly around 540 eV in r²SCAN, 330 eV in PBEsol, 570 eV in LAK and 330 eV in PBEsol+SOC. The conductance per area, G, is averaged over the electrons' energies at 300 K, with the atoms at rest, and is summed over 467 inequivalent k-points in r²SCAN, which the program refined. With G₁ and G₂ the perfect crystals' ballistic conductances, the specific resistance is 1/G − (1/G₁ + 1/G₂)/2, a formula that takes the arriving electrons' directions to be randomised. 1 fΩ m² is 10⁻¹⁵ Ω m². In r²SCAN, PBEsol, LAK and PBEsol+SOC we left out the program's second self-consistent run, at 300 K and on refined k-points.", "structure_found_by": "The clean boundary is flat, ordered and at 0 K. 1,182 trials on interatomic potentials, ranked by the learned potential PET-MAD, proposed its forms. r²SCAN relaxed the best in a periodic bicrystal, whose boundaries are about 12 Å apart, and this is the lowest that ended soundly, or the simplest that ties with it. It was then set between two perfect crystals at r²SCAN's lattice, which were held at the offset of that bicrystal's grains, and r²SCAN relaxed the 18 Å between them again, in a slab with about 7 Å or more of each.", "tests": "On 15 ordered grain boundaries in 11 conductors, 25 Å of each crystal in the slab changed the resistance by at most 0.5%. Relaxing a region about 10 Å thicker around each of those boundaries changed its resistance by at most 2%. As a second code, SIESTA with TBtrans repeated 200 of our smaller ordered boundaries in PBEsol, on the same structures and by the same formula. Of those, 95 had a guest, and 183 were drawn at random. It gave no result on 2 more. Our DFT code's whole resistance differed from SIESTA's by a median 1.3%, and by at most 20%.", "lab_check": "This method missed its lab check. As a share of what measured polycrystals show for each boundary crossed, which is itself uncertain by up to twofold, the median resistance of clean coincidence boundaries was about 90% in Al, 20% in Cu and 20% in Ni. Against less certain measurements it was about 50% in Au and 80% in Mo. Aluminium's coherent twin resisted 9 times as much as in its one measurement, in each of two programs. Earlier studies by this method missed too, as real boundaries in bulk metals resisted more than the calculated ones.", "doubts": ["Some of these results are doubtful; see the notes after them."], "results": {"r²SCAN": {"specific_resistance_fOhm_m2": 0.78, "conductance_per_fOhm_m2": 0.6784, "perfect_crystal's_ballistic_conductance_per_fOhm_m2": 1.44, "percent_of_channels_reflected": 52.9, "program's_estimate_of_the_k_sum's_error_in_the_conductance_percent": 0.7}, "PBEsol": {"specific_resistance_fOhm_m2": 0.768, "conductance_per_fOhm_m2": 0.6858, "perfect_crystal's_ballistic_conductance_per_fOhm_m2": 1.45, "percent_of_channels_reflected": 52.7, "program's_estimate_of_the_k_sum's_error_in_the_conductance_percent": 0.7}, "LAK": {"specific_resistance_fOhm_m2": 0.804, "conductance_per_fOhm_m2": 0.6597, "perfect_crystal's_ballistic_conductance_per_fOhm_m2": 1.4, "percent_of_channels_reflected": 53.0, "program's_estimate_of_the_k_sum's_error_in_the_conductance_percent": 0.7}, "PBEsol+SOC": {"specific_resistance_fOhm_m2": 0.793, "conductance_per_fOhm_m2": 0.66, "perfect_crystal's_ballistic_conductance_per_fOhm_m2": 1.38, "percent_of_channels_reflected": 52.3, "program's_estimate_of_the_k_sum's_error_in_the_conductance_percent": 0.8}}, "range_across_methods_as_percent_of_their_mean": 4.5, "resistivity_that_one_such_boundary_across_a_line_every_10_nm_would_add_uOhm_cm": {"r²SCAN": 7.8, "PBEsol": 7.68, "LAK": 8.04, "PBEsol+SOC": 7.93}, "copper_calculated_likewise": {"boundary": "Σ5 (210)[001] symmetric tilt boundary", "specific_resistance_fOhm_m2": {"r²SCAN": 0.142, "PBEsol": 0.14, "LAK": 0.146}, "this_boundary's_over_that": {"r²SCAN": 5.5, "PBEsol": 5.5, "LAK": 5.5}}, "the_boundary": {"about": "In r²SCAN, for the clean boundary in the periodic bicrystal. A bond joins atoms within 3.28 Å. An atom is disturbed if its neighbours lie, as a root mean square, over a tenth of the shortest bond from their places in either grain.", "lattice_constants_A": [2.738, 2.738, 4.318], "energy_J_m2": 2.345, "excess_volume_A3_per_A2": 0.31, "repeat's_area_A2": 28.3, "the_boundary's_plane_is": "no mirror or glide plane", "disturbed_atoms_per_nm2": 31.8, "net_bonds_missing_per_nm2": 14.2, "shortest_distances_A": {"bicrystal": {"Os–Os": 2.48}, "bulk": {"Os–Os": 2.68}}}, "its_electrons": {"method": "r²SCAN", "percent_reflected_at_0.15_eV_below_the_Fermi_level_at_it_and_0.15_eV_above": [53, 53, 53], "least_and_most_Bader_charge_e": {"between_the_crystals": {"Os": [-0.03, 0.02]}, "in_the_lower_crystal": {"Os": 0.0}}}, "structure": {"repeat_in_the_plane_A": [[4.7424, 0.0, 0.0], [2.3712, 5.9589, 0.0]], "lower_crystal": {"fills_the_heights_below_A": 3.295, "vectors_A": [[4.7424, 0.0, 0.0], [2.3712, 5.9589, 0.0], [2.3712, 0.9436, 0.9919]], "atoms_A": [["Os", 6.913, 5.851, 6.023], ["Os", 8.494, 7.415, 4.535]]}, "atoms_between_A": [["Os", 3.751, 0.51, 3.55], ["Os", 2.172, 3.965, 4.039], ["Os", 1.38, 1.466, 4.53], ["Os", 4.54, 4.924, 5.027], ["Os", 3.752, 2.408, 5.527], ["Os", 6.918, 5.855, 6.029], ["Os", 1.38, 3.346, 6.515], ["Os", 2.164, 0.834, 7.021], ["Os", 3.756, 4.297, 7.521], ["Os", 4.553, 1.796, 7.99], ["Os", 6.116, 5.226, 8.489], ["Os", 2.181, 2.74, 8.969], ["Os", 1.369, 0.257, 9.547], ["Os", 4.548, 3.708, 10.071], ["Os", 3.737, 1.164, 10.406], ["Os", 2.22, 4.558, 10.913], ["Os", 1.244, 2.116, 11.438], ["Os", 4.797, 5.709, 12.185], ["Os", 3.534, 2.345, 12.682], ["Os", 2.502, 4.797, 13.364], ["Os", 0.995, 1.347, 13.827], ["Os", 4.917, 3.922, 14.239], ["Os", 3.371, 0.458, 14.721], ["Os", 2.56, 2.958, 15.235], ["Os", 3.374, 5.443, 15.784], ["Os", 4.931, 1.997, 16.266], ["Os", 5.734, 4.517, 16.742], ["Os", 2.575, 1.052, 17.237], ["Os", 3.358, 3.555, 17.736], ["Os", 0.195, 0.11, 18.232], ["Os", 5.735, 2.62, 18.729], ["Os", 4.943, 5.132, 19.226], ["Os", 3.36, 1.686, 19.729], ["Os", 2.57, 4.186, 20.221], ["Os", 0.992, 0.729, 20.709], ["Os", 4.941, 3.236, 21.206]], "upper_crystal": {"fills_the_heights_above_A": 21.457, "vectors_A": [[-4.7424, 0.0, 0.0], [-2.3712, -5.9589, 0.0], [-2.3712, -0.9436, 0.9919]], "atoms_A": [["Os", 0.2, 0.108, 18.234], ["Os", -1.381, -1.456, 16.746]]}}, "notes_on_the_results": {"doubts": ["In the transmission's longer slab r²SCAN leaves a force of 0.15 eV/Å on a relaxed atom."]}, "run_times": ["r²SCAN relaxation between two leads, in our DFT code (64 atoms): 16 s on one H100.", "r²SCAN transmission in our DFT code (96 atoms): 96 s on one H100.", "PBEsol transmission in our DFT code (96 atoms): 66 s on one H100.", "LAK transmission in our DFT code (96 atoms): 91 s on one H100.", "PBEsol+SOC transmission in our DFT code (96 atoms): 315 s on one H100."]}